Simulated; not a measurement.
{"formula": "Li3AlGeO5", "space_group": "Pna2_1", "property": "elastic stiffness", "method": {"name": "r²SCAN, from the stresses under strains of about 1% with the atoms relaxed, at 0 K", "program": "dft", "known_error": "In our tests of r²SCAN on semiconductors and insulators without moments, the bulk modulus was typically 6% from the measured one (167 crystals), and the shear modulus 4%, mostly too high (57)."}, "notes": ["The constants are the independent ones, in Voigt's notation, with x along a and y in the plane of a and b.", "The first three moduli are a polycrystal's, as Hill's means of Reuss's and Voigt's bounds, and they give the sound speeds and the Debye temperature. The hydrostatic bulk modulus is a single crystal's, in the limit of zero pressure. The minimum conductivity is Cahill's estimate of what vibrations alone would carry in the same solid fully disordered, at high temperature, and isn't the crystal's.", "An elastically stable crystal can still have unstable vibrations.", "The remaining notes are on the crystal's structure and ground state.", "The gap in r²SCAN is typically 20 to 30% too narrow, by our tests."], "structure": {"cell": {"a": 5.381, "b": 15.744, "c": 4.874}, "sites": [["Li", "4a", 0.1607, 0.0036, 0], ["Li", "4a", 0.1652, 0.1987, 0.0027], ["Li", "4a", 0.1798, 0.5991, 0.0026], ["Al", "4a", 0.1738, 0.7983, 0.0033], ["Ge", "4a", 0.1604, 0.4029, 0.9987], ["O", "4a", 0.1396, 0.2113, 0.4079], ["O", "4a", 0.1471, 0.6032, 0.4003], ["O", "4a", 0.1831, 0.9928, 0.3965], ["O", "4a", 0.1851, 0.8094, 0.3674], ["O", "4a", 0.1877, 0.3909, 0.3634]], "relaxed_in": "r²SCAN", "starting_structure": "a calculated one from the Materials Project"}, "values": {"bulk_modulus_GPa": 85.4, "shear_modulus_GPa": 51.8, "young_modulus_GPa": 129, "poisson_ratio": 0.25, "elastically_stable": true, "elastic_constants_GPa": {"C11": 162, "C12": 58.1, "C13": 49.7, "C22": 137, "C23": 49.4, "C33": 157, "C44": 59.0, "C55": 50.7, "C66": 50.9}, "density_g_per_cm3": 3.22, "hydrostatic_bulk_modulus_GPa": 85.2, "bulk_modulus_bounds_GPa": [85.2, 85.6], "shear_modulus_bounds_GPa": [51.5, 52.0], "universal_anisotropy_index": 0.05, "bulk_over_shear_modulus": 1.65, "young_moduli_along_x_y_z_GPa": [131, 109, 133], "linear_compressibilities_along_x_y_z_per_TPa": [3.38, 4.46, 3.9], "longitudinal_sound_speed_km_per_s": 6.92, "transverse_sound_speed_km_per_s": 4.01, "mean_sound_speed_km_per_s": 4.45, "debye_temperature_K": 608, "minimum_lattice_thermal_conductivity_W_per_m_K": 1.8}, "ground_state": {"method": "r²SCAN", "program": "dft", "energy_above_hull_meV_per_atom": 0, "magnetic_order": "none"}, "run_times": {"this_property": ["r²SCAN relaxation in a fixed cell for the elastic constants, 7 runs (40 atoms, 50 k-points): from 13 s (1 step) to 43 s (5 steps) on 16 vCPUs (AMD EPYC), summing to 3.7 min."]}}